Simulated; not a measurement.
{"formula": "MnCr4Te8", "space_group": "R-3m", "property": "plasma frequency and Fermi velocity", "method": {"name": "r²SCAN+rVV10", "program": "The DFT code and BoltzTraP2 26.3.1", "known_error": "In our tests on 28 metals, its plasma frequencies missed the measured ones by 13% in the median and were mostly too high, most of all in the magnets Fe and FeSn, at 1.7 and 2.6 times the measured."}, "notes": ["BoltzTraP2 interpolated the bands from 489 irreducible k-points. The sums over the Fermi surface are at 300 K, without spin–orbit coupling. The plasma frequency is Drude's, unscreened. All electrons are taken to have one mean free path λ, which isn't calculated. Correlations that make electrons heavier are left out.", "These are the figures of the magnetic order that is given, and can change much with that order.", "The remaining notes are on the crystal's structure and ground state.", "r²SCAN+rVV10 can give a metal moments that are too large, or that the real one lacks, and can choose the wrong order."], "structure": {"cell": {"a": 7.777, "c": 19.468}, "sites": [["Mn", "3a", 0, 0, 0], ["Cr", "3b", 0, 0, 0.5], ["Cr", "9d", 0.5, 0, 0.5], ["Te", "6c", 0, 0, 0.2465], ["Te", "18h", 0.1657, 0.8343, 0.0868]], "relaxed_in": "r²SCAN+rVV10", "starting_structure": "a calculated one from the Alexandria database"}, "values": {"plasma_frequency_eV": 2.37, "rms_fermi_velocity_1e5_m_per_s": 4.26, "resistivity_times_mean_free_path_1e-16_ohm_m2": 41.3, "lowest_plasma_frequency_eV": 1.86, "highest_plasma_frequency_eV": 2.59, "resistivity_times_mean_free_path_along_best_axis_1e-16_ohm_m2": 34.3, "resistivity_times_mean_free_path_along_worst_axis_1e-16_ohm_m2": 69.8, "spin_polarisation_of_current_percent": 17}, "ground_state": {"method": "r²SCAN+rVV10", "program": "dft", "energy_above_hull_meV_per_atom": 24, "magnetic_order": "ferromagnetic"}, "notes_on_the_results": {"notes": ["The plasma frequency is 2.59 eV in the ab plane and 1.86 along c, with a root mean square of 2.37.", "The resistivity times λ is 34.3 × 10⁻¹⁶ Ω m² in the ab plane and 69.8 along c, with a harmonic mean of 41.3.", "The mean plasma frequency is 1.82 eV for the majority spin and 1.52 eV for the minority spin, which add in squares. In these sums the two spins have 0.21 and 0.10 states per eV and atom, with root-mean-square velocities of 3.97 and 4.80 × 10⁵ m/s. With one relaxation time, the current's spin polarisation is 17%, in favour of the majority spin."]}, "run_times": {"this_property": ["r²SCAN+rVV10 single point with band energies, 7 runs (13 atoms, 320 k-points, spin-polarised): from 22 s (bands at 32 k-points) to 1.7 min (bands at 320 k-points) on 16 vCPUs (AMD EPYC), summing to 8.0 min.", "BoltzTraP2, band interpolation and Boltzmann transport, 4 runs (13 atoms): from 4 s (8 bands, 32 irreducible k-points) to 4 s (8 bands, 489 irreducible k-points) on 4 vCPUs (AMD EPYC), summing to 16 s.", "Together these used 2.2 vCPU-hours."]}}